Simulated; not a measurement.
{"formula": "Y4CP", "space_group": "C2/c", "property": "relaxed structure and formation energy", "method": {"name": "r²SCAN+rVV10", "program": "dft", "known_error": "On compounds with a large volume per atom in our tests, it missed measured formation enthalpies by 0.06 eV per atom and volumes by 1.7% on average. Its competing phases and elements may have used any of our builds. Put on one zero, their energies agreed within 0.13 meV per atom in nine of ten, but about one magnetic run in fifty ended in another state."}, "notes": ["A learned potential took the relaxation's first steps, and DFT finished it. No distortion of lower symmetry was looked for, except any that an order of spins or orbitals brings, so the crystal may be unstable against one.", "The hull is built from a list of measured and predicted phases of these elements, in the same method. Most of those were relaxed by a learned potential and then loosely by DFT, which in a few left the potential's cell as it was.", "In our tests the cohesive energies of 22 transition metals missed by 0.4 eV per atom on average, and a compound carries its elements' errors in proportion.", "The states at the Fermi level are averaged over about 0.1 eV.", "A label such as Y1 counts that element's sites, in the structure's order.", "Our list of phases has no other structure of this formula, so none was compared."], "caution": "Some of these results are doubtful; see the notes after them.", "structure": {"cell": {"a": 7.649, "b": 14.853, "c": 6.463, "beta": 124.89}, "sites": [["Y", "8f", 0.2119, 0.1847, 0.2347], ["Y", "8f", 0.2263, 0.0557, 0.7225], ["C", "4e", 0, 0.0641, 0.25], ["P", "4e", 0, 0.5733, 0.25]], "relaxed_in": "r²SCAN+rVV10", "before_relaxation": {"source": "a calculated one from the Alexandria database", "space_group": "C2/c", "cell": {"a": 7.655, "b": 14.956, "c": 6.465, "beta": 124.67}, "sites": [["Y", "8f", 0.2132, 0.1835, 0.234], ["Y", "8f", 0.2263, 0.0558, 0.7235], ["C", "4e", 0, 0.0655, 0.25], ["P", "4e", 0, 0.5722, 0.25]]}}, "values": {"formation_energy_eV_per_atom": -0.772, "energy_above_hull_meV_per_atom": 72, "cohesive_energy_eV_per_atom": 5.54, "band_gap_eV": 0.0, "states_at_fermi_level_per_eV_per_atom": 0.55, "unenhanced_sommerfeld_coefficient_mJ_per_K2_per_mol_of_atoms": 1.29, "density_g_per_cm3": 4.4, "volume_Å3_per_atom": 25.09, "magnetic_order": "ferromagnetic", "kind_of_order_is_decided_in_this_method": false, "net_moment_μB_per_formula_unit": 0.67, "dimensions_of_bonding": 3, "is_polar": false, "nearest_neighbours_Å": {"Y–C": 2.46, "Y–P": 2.71}, "neighbours": {"Y1": "1 C at 2.46 Å, 1 P at 2.71 Å (C–Y–P 95°) and 5 Y at 3.36 to 3.68 Å", "Y2": "2 C at 2.51 and 2.56 Å, 2 P at 2.77 and 2.81 Å and 7 Y at 3.41 to 3.68 Å", "C": "6 Y (2 at 2.46, 2 at 2.51 and 2 at 2.56 Å) [CY₆ octahedron, angles 84 to 94°]", "P": "6 Y (2 at 2.71, 2 at 2.77 and 2 at 2.81 Å) [PY₆ octahedron, angles 81 to 105°]"}, "lowest_mixture_of_other_formulas": [{"formula": "Y2C", "space_group": "R-3m", "share_of_atoms": 0.5, "formation_energy_eV_per_atom": -0.428, "structure_is_from": "the Materials Project"}, {"formula": "Y6P5", "space_group": "C2/m", "share_of_atoms": 0.367, "formation_energy_eV_per_atom": -1.718, "structure_is_from": "Alexandria"}, {"formula": "Y", "share_of_atoms": 0.133}], "energy_above_that_mixture_meV_per_atom": 72}, "notes_on_the_results": {"notes": ["Through its 1 C and 1 P, Y1 shares an edge with 1 Y, and corners with 8 Y (Y–C/P–Y 86 to 177°). Through its 2 C and 2 P, Y2 shares edges with 5 Y, and corners with 10 Y (Y–C/P–Y 89 to 177°).", "The formation energy is relative to hcp Y (ferromagnetic in r²SCAN+rVV10, unlike the real metal; the moments lower that metal by about 40 meV per Y atom), graphite and black P (measured enthalpies usually start from red P or else from white P, which lies higher).", "The magnetic order is undecided, since a rougher run with opposed spins, which are slight within the atomic spheres, ended near or below parallel spins and wasn't followed up. DFT often gives a metal weak moments that the real one lacks, so this one's may not be real."]}, "run_times": {"relaxation_and_ground_state": ["The learned potential PET-MAD, first guess at the structure, which DFT may not use (12 atoms): 11 s on 4 vCPUs (Intel Xeon).", "r²SCAN+rVV10 single point (12 atoms, 36 k-points, spin-polarised): 33 s on 4 vCPUs (AMD EPYC).", "r²SCAN+rVV10 single point, 12 runs: from 9 s (12 atoms, 120 k-points, light settings) to 58 s (24 atoms, 75 k-points, spin-polarised, light settings) on 16 vCPUs, summing to 4.9 min.", "r²SCAN+rVV10 relaxation, 2 runs (12 atoms, 128 k-points): 16 s (5 steps) and 48 s (spin-polarised, 6 steps) on 16 vCPUs (AMD EPYC).", "r²SCAN+rVV10 single point with band energies (12 atoms, 320 k-points, bands at 256 k-points, spin-polarised): 48 s on 16 vCPUs (AMD EPYC).", "Together these used 1.9 vCPU-hours."]}}